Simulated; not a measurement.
{"formula": "Sr2ZnHfS5", "space_group": "Cmc2_1", "property": "Seebeck coefficient against doping and temperature", "of": {"carriers": "electrons"}, "method": {"name": "Boltzmann equation at a constant relaxation time, on r²SCAN's bands with spin–orbit coupling", "program": "The DFT code and BoltzTraP2 26.3.1", "known_error": "In our only tests with gaps over 1 eV in r²SCAN, on three oxides and TiCoSb, whose gaps reach 2.2 eV, it fell short of all 14 measured coefficients, typically by a third. Our checks add no k-points between the lines that a note describes, so a value can occasionally be off by several times what they show, above all where many bands cross near an edge, as in a supercell."}, "notes": ["Each mass is that of one parabolic band with as many electrons and the same conductivity or Seebeck coefficient.", "While one sign of carrier conducts, the coefficient depends on how the relaxation time changes with energy, and not on its length. The second set of values has scattering in proportion to the density of states, which in doped crystals missed measurements by more, nearly always falling short, and sometimes had the wrong sign.", "The highest power factor is sought among the dopings of 10¹⁷ to 10²¹ per cm³ that give the coefficient the carriers' own sign, and leave the Fermi level within 0.5 eV of the gap.", "Doping only moves the Fermi level in the static crystal's bands, which is crude at 10²¹ per cm³. Phonon drag and polarons are left out, and whether the crystal can be so doped or so heated isn't calculated.", "The remaining notes are on the crystal's structure and ground state.", "The gap in r²SCAN is typically 20 to 30% too narrow, by our tests."], "caution": "Some of these results are doubtful; see the notes after them.", "structure": {"cell": {"a": 3.875, "b": 17.241, "c": 12.283}, "sites": [["Sr", "4a", 0, 0.1078, 0], ["Sr", "4a", 0, 0.1255, 0.3705], ["Zn", "4a", 0, 0.4447, 0.237], ["Hf", "4a", 0, 0.2109, 0.6643], ["S", "4a", 0, 0.0612, 0.6338], ["S", "4a", 0, 0.2845, 0.0247], ["S", "4a", 0, 0.3037, 0.3048], ["S", "4a", 0, 0.3539, 0.6794], ["S", "4a", 0, 0.4999, 0.4023]], "relaxed_in": "r²SCAN", "starting_structure": "a calculated one from the Alexandria database"}, "values": {"net_doping_per_cm3": [1e+18, 1e+19, 1e+20, 1e+21], "seebeck_coefficient_microvolt_per_K": {"300 K": [-487, -293, -121, -19], "600 K": [-573, -375, -184, -38], "900 K": [-615, -417, -222, -55]}, "seebeck_coefficient_with_scattering_by_density_of_states_microvolt_per_K": {"300 K": [-429, -238, -93, 1], "600 K": [-532, -336, -156, -18], "900 K": [-582, -385, -194, -40]}, "seebeck_coefficient_by_axis_microvolt_per_K": {"a": {"300 K": [-491, -296, -124, -23], "600 K": [-576, -378, -187, -44], "900 K": [-619, -422, -227, -62]}, "b": {"300 K": [-431, -234, -47, 9], "600 K": [-491, -292, -95, 19], "900 K": [-520, -327, -128, 22]}, "c": {"300 K": [-484, -290, -119, 6], "600 K": [-568, -370, -178, 5], "900 K": [-602, -404, -207, -2]}}, "conductivity_over_relaxation_time_1e18_per_ohm_m_s": {"300 K": [0.052, 0.51, 4.9, 36], "600 K": [0.048, 0.48, 4.7, 35], "900 K": [0.045, 0.45, 4.4, 34]}, "conductivity_over_relaxation_time_by_axis_1e18_per_ohm_m_s": {"a": {"300 K": [0.12, 1.2, 12, 94], "600 K": [0.12, 1.1, 11, 93], "900 K": [0.11, 1.1, 11, 90]}, "b": {"300 K": [0.0058, 0.054, 0.3, 0.21], "600 K": [0.0031, 0.029, 0.2, 0.22], "900 K": [0.0019, 0.019, 0.14, 0.23]}, "c": {"300 K": [0.029, 0.29, 2.7, 14], "600 K": [0.026, 0.26, 2.5, 13], "900 K": [0.024, 0.24, 2.3, 12]}}, "undoped_seebeck_coefficient_microvolt_per_K": {"600 K": -519, "900 K": -424}, "undoped_seebeck_coefficient_with_scattering_by_density_of_states_microvolt_per_K": {"600 K": -826, "900 K": -670}, "undoped_seebeck_coefficient_by_axis_microvolt_per_K": {"a": {"600 K": -826, "900 K": -593}, "b": {"600 K": 840, "900 K": 638}, "c": {"600 K": null, "900 K": null}}, "undoped_conductivity_over_relaxation_time_1e18_per_ohm_m_s": {"600 K": 1.1e-05, "900 K": 0.0017}, "undoped_conductivity_over_relaxation_time_by_axis_1e18_per_ohm_m_s": {"a": {"600 K": 2.2e-05, "900 K": 0.0037}, "b": {"600 K": 2.3e-06, "900 K": 0.00028}, "c": {"600 K": 7.7e-06, "900 K": 0.0011}}, "undoped_carriers_of_each_sign_per_cm3": {"600 K": 160000000000000.0, "900 K": 2.8e+16}, "fermi_level_above_the_conduction_band_bottom_eV": {"300 K": [-0.08, -0.02, 0.07, 0.39], "600 K": [-0.22, -0.09, 0.05, 0.38], "900 K": [-0.37, -0.19, 0.0, 0.37]}, "conductivity_mass_in_electron_masses": {"300 K": [0.55, 0.55, 0.57, 0.78], "600 K": [0.58, 0.59, 0.6, 0.8], "900 K": [0.62, 0.62, 0.64, 0.83]}, "seebeck_mass_in_electron_masses": {"300 K": [0.95, 0.96, 0.99, 0.64], "600 K": [0.92, 0.92, 0.9, 0.64], "900 K": [0.86, 0.86, 0.83, 0.62]}, "highest_power_factor_over_relaxation_time_1e10_W_per_m_K2_s": {"300 K": 7.3, "600 K": 16, "900 K": 24}, "doping_at_that_power_factor_per_cm3": {"300 K": 8e+19, "600 K": 1e+20, "900 K": 2e+20}, "seebeck_coefficient_at_that_power_factor_microvolt_per_K": {"300 K": -139, "600 K": -160, "900 K": -169}, "gap_of_these_bands_eV": 1.37}, "ground_state": {"method": "r²SCAN", "program": "dft", "energy_above_hull_meV_per_atom": 24, "magnetic_order": "none"}, "notes_on_the_results": {"notes": ["The bands have a gap of 1.37 eV, against a gap of 1.38 eV without spin–orbit coupling.", "The sums count the calculated bands' states within 1.2 eV of the band edges, with BoltzTraP2's limit on the Fermi function's argument (fd._FD_XMAX) set to 60. For the second set, our script finds the mean squared velocity at each energy in bins of 0.005 meV, on up to eight randomly shifted k-meshes.", "BoltzTraP2 interpolated the bands from 247 k-points that symmetry leaves distinct, and misses further points near the edges by about 1 meV. The crystal's lattice planes lie up to 12.3 Å apart, so each k-point near a band edge was put on a line of 12 across the zone, at right angles to those planes. As a check, the sums were repeated with lines of half as many, and with a Fourier series that is smoother from one line to the next, each time with other random shifts. That changes the given tables of Seebeck coefficients and conductivities by 4% or less, with a coefficient's size taken as at least 86 μV/K and at most 500. Any that it changes by over 5%, or doesn't give, is null, as is an axis's coefficient wherever its conductivity is. So is any mass or power factor that rests on one, or itself changes by over 10%, or whose best doping isn't settled.", "The undoped values hang on the gap, and the coefficient above all on the assumption that electrons and holes have the same relaxation time. At 600 and 900 K they hold only for a perfect crystal, since a real one's defects can outnumber so few carriers. At 300 K so few carriers cross the gap that they aren't given.", "The values without an axis are for grains of all orientations side by side. It can conduct under 5% as well along b as it does at best, so the coefficient there is of little use, and a few carriers of the other sign can set it."]}, "run_times": {"this_property": ["r²SCAN+SOC single point with band energies, 3 runs (18 atoms, 24 k-points): from 2.3 min (bands at 28 k-points) to 2.9 min (bands at 71 k-points) on 16 vCPUs (Intel Xeon), summing to 7.5 min.", "r²SCAN+SOC single point with band energies (18 atoms, 24 k-points, bands at 109 k-points): 8.1 min on 16 vCPUs (Intel Xeon).", "BoltzTraP2, band interpolation and Boltzmann transport, 3 runs (18 atoms, 24 bands): from 22 s to 27 s (both of those: 247 irreducible k-points) on 4 vCPUs (Intel Xeon), summing to 76 s.", "Together these used 4.2 vCPU-hours."]}}